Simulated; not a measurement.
{"material": "YZnGe", "space_group": "P6_3/mmc (194)", "method": "Plane-wave PAW DFT in our DFT code, on a perfect, fully ordered crystal, which may really be disordered, or stable only at another pressure or temperature. The main method, r²SCAN, relaxed it at 0 K within its space group, and searched its primitive cell for a lower electronic or magnetic state. Its Fermi surface is in r²SCAN, PBEsol, LAK (the meta-GGA of Lebeda, Aschebrock and Kümmel), HSE06 and r²SCAN with spin–orbit coupling, all from that structure and any moments, with no further search. Spin–orbit coupling is left out unless it's named. The interpolated bands were cut into sheets at a row of energies, for a thermal mean at 295 K, and Chambers's formula was summed over the electrons' semiclassical orbits on them, without magnetic breakdown. Except in any section on phonons, the scattering isn't calculated. Every state is assumed to have either the same mean free path λ or the same relaxation time, whose size then cancels from the weak-field Hall coefficient. In r²SCAN with spin–orbit coupling the sheets are the program's coarser ones, since the run with the usual ones failed. The Hall tensors for assumed scattering in r²SCAN with spin–orbit coupling, at 295 K, and any bands' parts of them, come instead from further runs, in which our own code summed the weak-field limit of Chambers's formula over the sheets' triangles, with no orbits. Those sheets were cut at the usual accuracy, though in r²SCAN with spin–orbit coupling without the program's optional refinement.", "definitions": "The Hall tensor R is that of E = (R B) × J, and is negative for electrons. Its mean is a third of its trace. The Hall density is 1/|eR|, from that mean, and counts the carriers only for a single round pocket. ρλ is the resistivity times an equal path, and its mean is that of the mean conductivity. The Hall mobility is the size of the mean R over the mean resistivity, so in an anisotropic metal it mixes directions. It's left out where the anisotropy is extreme, or puts it above the mobility for every choice of axes. The ballistic conductance is per area of the named plane. x lies along a, y in the plane of a and b, and z at right angles to both.", "tests": "Our tests, as shares of a Hall tensor's largest component (or of 0.5e-10 m³/C, if that is more), for assumed scattering: in the main method, finer meshes and sheets moved about 4,000 metals' tensors at 0 K by a median 0.3%, about one in 100 by over 10%, and the worst by 56%. Our own sum over the triangles stands in for the orbits where the usual sheets failed, where ρλ differs over tenfold between directions, or where the tensors at 0 and 295 K lie very far apart. In PBEsol, VASP with BoltzTraP2 repeated 131 cells of up to 8 atoms within a median 2.5% for equal paths and 5% for equal times, though a tenth were over about 20% off, and the worst 73%. The finer settings moved the mean transverse magnetoresistance at 100 T nm by a median 0.3% of itself and up to 20%, where it's over 0.001%. HSE06's k-mesh is twice as coarse as the others', and neither it nor the phonons' meshes were tested.", "lab_check": "Our Hall coefficients missed their lab check, which was fixed beforehand for equal paths. In 15 nonmagnetic compounds at room temperature, two of them silicides and none an aluminide, the main method's differed from the measured ones by a median 59%, with one sign wrong, and 5 of 14 elements' signs were wrong too. For equal times the compounds' differed by 57%, with no sign wrong. With the phonons' own scattering they differed by 39%, with no sign wrong, in the 14 that gave a value. Most of the measurements are of films or were read off figures, and three doubtful ones were left out. Other studies of three of our worst misses, which we looked for only afterwards, differ from those used by up to tenfold and lie nearer to ours, so these figures may overstate our errors up to twofold.", "doubts": ["Some of these results are doubtful; see the notes after them."], "with_the_phonons'_scattering": "Its phonons weren't calculated, so its stability is unchecked too.", "Hall_coefficient_at_295_K_for_assumed_scattering_1e-10_m3_C": {"r²SCAN": {"equal_mean_free_paths": {"field along a": -6.75, "field along c": -3.9, "mean": -5.8}, "equal_relaxation_times": {"field along a": 1.85, "field along c": 4.57, "mean": 2.76}}, "PBEsol": {"equal_mean_free_paths": {"field along a": -5.3, "field along c": -2.52, "mean": -4.38}, "equal_relaxation_times": {"field along a": 1.96, "field along c": 5.36, "mean": 3.09}}, "LAK": {"equal_mean_free_paths": {"field along a": -6.53, "field along c": -3.46, "mean": -5.51}, "equal_relaxation_times": {"field along a": 1.78, "field along c": 5.32, "mean": 2.96}}, "HSE06": {"equal_mean_free_paths": {"field along a": -7.21, "field along c": -4.05, "mean": -6.16}, "equal_relaxation_times": {"field along a": 0.012, "field along c": 3.1, "mean": 1.04}}, "r²SCAN with spin–orbit coupling": {"equal_mean_free_paths": {"field along a": -6.9, "field along c": -4.0, "mean": -5.94}, "equal_relaxation_times": {"field along a": 1.65, "field along c": 3.3, "mean": 2.2}}}, "its_mean_for_equal_paths": {"sign": "All 5 methods with a value have it negative, though they share that assumption.", "range_across_methods_1e-10_m3_C": 1.78, "as_percent_of_their_mean_size": 32.0, "equal_times_give_the_opposite_sign_in": ["r²SCAN", "PBEsol", "LAK", "HSE06", "r²SCAN with spin–orbit coupling"]}, "by_band_in_r²SCAN_for_equal_paths": {"about": "The bands near the Fermi level, upwards in energy, but for those with next to no part. Two that a screw axis sticks together on a face of the zone count as one.", "bands": [{"percent_of_the_conductivity": 3.1, "part_of_the_mean_Hall_coefficient_1e-10_m3_C": 3.36}, {"percent_of_the_conductivity": 37.4, "part_of_the_mean_Hall_coefficient_1e-10_m3_C": 6.64}, {"percent_of_the_conductivity": 59.5, "part_of_the_mean_Hall_coefficient_1e-10_m3_C": -15.8}]}, "magnetoresistance": {"about": "The rise of the resistivity in a field, in % and to no finer than 0.001, for equal paths. It depends only on the field times the path. A mean is over fields and currents along x, y and z. These values have no lab check.", "transverse_mean": {"r²SCAN": {"100 T nm": 1.5, "1000 T nm": 43.0}, "PBEsol": {"100 T nm": 1.5, "1000 T nm": 43.0}, "LAK": {"100 T nm": 1.5, "1000 T nm": 44.0}, "HSE06": {"100 T nm": 1.3, "1000 T nm": 43.0}, "r²SCAN with spin–orbit coupling": {"100 T nm": 3.1, "1000 T nm": 77.0}}, "longitudinal_mean": {"r²SCAN": {"100 T nm": 0.23, "1000 T nm": 3.8}, "PBEsol": {"100 T nm": 0.35, "1000 T nm": 4.2}, "LAK": {"100 T nm": 0.23, "1000 T nm": 3.7}, "HSE06": {"100 T nm": 0.17, "1000 T nm": 3.7}, "r²SCAN with spin–orbit coupling": {"100 T nm": 0.2, "1000 T nm": 2.1}}, "in_r²SCAN_at_100_T_nm": {"field along x": {"current along x": 0.23, "current along y": 0.83, "current along z": 2.5}, "field along y": {"current along x": 0.84, "current along y": 0.24, "current along z": 2.6}, "field along z": {"current along x": 1.0, "current along y": 1.0, "current along z": 0.21}}}, "Fermi_surface": {"r²SCAN": {"rho_lambda_1e-16_ohm_m2": {"along a": 34.0, "along c": 56.3, "mean": 39.2}, "mean_speed_1e5_m_s": 5.83, "ballistic_conductance_1e15_S_m2": {"(0001)": 0.133, "(10-10)": 0.205, "(11-20)": 0.204, "(10-11)": 0.204}}, "PBEsol": {"rho_lambda_1e-16_ohm_m2": {"along a": 29.4, "along c": 50.1, "mean": 34.1}, "mean_speed_1e5_m_s": 5.63, "ballistic_conductance_1e15_S_m2": {"(0001)": 0.15, "(10-10)": 0.237, "(11-20)": 0.236, "(10-11)": 0.236}}, "LAK": {"rho_lambda_1e-16_ohm_m2": {"along a": 34.1, "along c": 55.4, "mean": 39.1}, "mean_speed_1e5_m_s": 5.96, "ballistic_conductance_1e15_S_m2": {"(0001)": 0.135, "(10-10)": 0.204, "(11-20)": 0.203, "(10-11)": 0.204}}, "HSE06": {"rho_lambda_1e-16_ohm_m2": {"along a": 35.8, "along c": 56.7, "mean": 40.8}, "mean_speed_1e5_m_s": 6.57, "ballistic_conductance_1e15_S_m2": {"(0001)": 0.132, "(10-10)": 0.195, "(11-20)": 0.194, "(10-11)": 0.195}}, "r²SCAN with spin–orbit coupling": {"rho_lambda_1e-16_ohm_m2": {"along a": 33.9, "along c": 57.2, "mean": 39.2}, "mean_speed_1e5_m_s": 5.79, "ballistic_conductance_1e15_S_m2": {"(0001)": 0.131, "(10-10)": 0.205, "(11-20)": 0.203, "(10-11)": 0.204}}}, "at_0_K": {"Hall_coefficient_1e-10_m3_C": {"r²SCAN": {"equal_mean_free_paths": {"field along a": -6.96, "field along c": -3.93, "mean": -5.95}, "equal_relaxation_times": {"field along a": 1.63, "field along c": 4.56, "mean": 2.61}}, "HSE06": {"equal_mean_free_paths": {"field along a": -7.42, "field along c": -4.06, "mean": -6.3}, "equal_relaxation_times": {"field along a": -0.125, "field along c": 3.12, "mean": 0.958}}}, "largest_change_of_a_component_with_finer_meshes_and_sheets_in_r²SCAN": {"equal_mean_free_paths": {"1e-10_m3_C": 0.01, "percent_of_the_largest_component": 0.1}, "equal_relaxation_times": {"1e-10_m3_C": 0.057, "percent_of_the_largest_component": 1.2}}}, "copper_calculated_likewise": {"Hall_coefficient_at_295_K_1e-10_m3_C": {"with_the_phonons'_scattering": {"r²SCAN": -0.399, "PBEsol": -0.389, "RPBE": -0.477}, "equal_mean_free_paths": {"r²SCAN": -0.357, "PBEsol": -0.358, "LAK": -0.35, "HSE06": -0.375}, "equal_relaxation_times": {"r²SCAN": -0.452, "PBEsol": -0.453, "LAK": -0.444, "HSE06": -0.472}}, "transverse_magnetoresistance_at_100_T_nm_percent": {"r²SCAN": 0.027, "PBEsol": 0.027, "LAK": 0.027, "HSE06": 0.028}}, "structure_in_r²SCAN": {"conventional_cell": {"lengths_A": [4.1892, 4.1892, 15.8918], "angles_deg": [90.0, 90.0, 120.0]}, "primitive_vectors_A": [[4.1892, 0.0, 0.0], [-2.0946, 3.6279, 0.0], [0.0, 0.0, 15.8918]], "fractional_sites": [["Y", 0.0, 0.0, 0.0], ["Y", 0.0, 0.0, 0.5], ["Y", 0.0, 0.0, 0.25], ["Y", 0.0, 0.0, 0.75], ["Zn", 0.3333, 0.6667, 0.1462], ["Zn", 0.6667, 0.3333, 0.6462], ["Zn", 0.6667, 0.3333, 0.8538], ["Zn", 0.3333, 0.6667, 0.3538], ["Ge", 0.3333, 0.6667, 0.6146], ["Ge", 0.6667, 0.3333, 0.1146], ["Ge", 0.6667, 0.3333, 0.3854], ["Ge", 0.3333, 0.6667, 0.8854]]}, "notes_on_the_results": {"doubts": ["The mean Hall coefficient's sign depends on the scattering: r²SCAN's for equal paths is the opposite of that for equal times, and so may be wrong.", "In r²SCAN its bands' parts of the mean Hall coefficient for equal paths nearly cancel, so unequal scattering could change even its sign."]}, "run_times": ["r²SCAN relaxation of the crystal, with a search for lower electronic states, in our DFT code (12 atoms): 106 s on 32 vCPUs (AMD EPYC 9755).", "r²SCAN Fermi sheets at 295 K, with their orbits in a magnetic field, in our DFT code (12 atoms): 195 s on 16 vCPUs (Intel Xeon).", "r²SCAN Fermi sheets at 0 K, with their orbits in a magnetic field, in our DFT code, 2 runs (12 atoms): 21 to 78 s each on 16 vCPUs (AMD EPYC, Intel Xeon).", "PBEsol Fermi sheets at 295 K, with their orbits in a magnetic field, in our DFT code (12 atoms): 232 s on 16 vCPUs (AMD EPYC).", "LAK Fermi sheets at 295 K, with their orbits in a magnetic field, in our DFT code (12 atoms): 99 s on 16 vCPUs (AMD EPYC).", "HSE06 Fermi sheets at 295 K, with their orbits in a magnetic field, in our DFT code (12 atoms): 138 s on 16 vCPUs (AMD EPYC).", "HSE06 Fermi sheets at 0 K, with their orbits in a magnetic field, in our DFT code (12 atoms): 84 s on 16 vCPUs (AMD EPYC).", "r²SCAN with spin–orbit coupling Fermi sheets at 295 K, with their orbits in a magnetic field, in our DFT code, in which at least one calculation stopped for want of memory: 310 s on 16 vCPUs (AMD EPYC).", "r²SCAN with spin–orbit coupling Fermi sheets at 295 K, with their orbits in a magnetic field, in our DFT code (12 atoms): 84 s on 16 vCPUs (AMD EPYC).", "r²SCAN with spin–orbit coupling Fermi sheets at 295 K, for the sum over their triangles, in our DFT code (12 atoms): 89 s on 16 vCPUs (AMD EPYC)."]}